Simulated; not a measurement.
{"formula": "Bi4ZnO9", "space_group": "P2/c", "property": "Bader charges", "method": {"name": "r²SCAN, with Bader's analysis of the density", "program": "our DFT code", "known_error": "In our tests on over 100 crystals, our DFT code's and VASP's mean charges of an element differed by 0.01 e in the median, and by about 0.3 e at most, in perchlorates, where our DFT code's match a calculation with all the electrons."}, "notes": ["Sites are numbered by element in the order of the structure's list, and are given only where an element's atoms differ by 0.05 e or more.", "A Bader charge is not an oxidation state: in a salt it's usually smaller, and in an alloy it also counts how the atoms share the space.", "Our own script averages the atoms' charges, and gives any maximum of the density on a bond between two like atoms of a non-metal or metalloid to those atoms.", "The values leave out spin–orbit coupling.", "The remaining notes are on the crystal's structure and ground state.", "The gap of an oxide of Zn, Cd, In or tetravalent Sn in r²SCAN is often half the real one."], "caution": "The crystal's structure or ground state is in some doubt; see the notes after the results.", "structure": {"cell": {"a": 8.088, "b": 5.689, "c": 11.117, "beta": 127.99}, "sites": [["Bi", "4g", 0.205, 0.1853, 0.0628], ["Bi", "4g", 0.3697, 0.2836, 0.8487], ["Zn", "2e", 0, 0.21, 0.25], ["O", "2f", 0.5, 0.0514, 0.25], ["O", "4g", 0.1211, 0.1455, 0.6118], ["O", "4g", 0.1686, 0.3783, 0.2039], ["O", "4g", 0.2404, 0.0011, 0.4133], ["O", "4g", 0.3099, 0.4538, 0.9993]], "relaxed_in": "r²SCAN", "starting_structure": "a calculated one from the Materials Project"}, "values": {"mean_charges_e": {"Bi": 2.29, "Zn": 1.36, "O": -1.17}, "charges_of_unlike_sites_e": {"Bi1": 2.59, "Bi2": 1.99}, "mean_basin_volumes_Å3": {"Bi": 16.0, "Zn": 10.4, "O": 14.1}}, "ground_state": {"method": "r²SCAN", "program": "our DFT code", "energy_above_hull_meV_per_atom": 64, "magnetic_order": "none"}, "notes_on_the_results": {"notes": ["The remaining notes are on the crystal's structure and ground state.", "The crystal's relaxation moved far from the starting structure."]}, "run_times": {"this_property": ["Our DFT code, r²SCAN single point with Bader charges (28 atoms, 100 k-points): 19 s on 16 vCPUs (AMD EPYC)."]}}